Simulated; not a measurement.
{"material": "amorphous In₂O₃", "defect": "Pd in place of In", "method": "These results are calculated by density functional theory, in the hybrid HSE06 unless a key names another functional. The film is modelled by 6 periodic cells, with no surface, which were chosen from 8 for a low energy and a wide gap. First the learned potential PET-MAD-S 1.6 quenched them from the melt at about 60 K/ps, with springs to keep hot anions from pairing. r²SCAN then aged each by keeping whichever of over 100 local disturbances lowered it, and r²SCAN+rVV10 relaxed it to zero stress. Plain r²SCAN then relaxed its atoms once more. Each site is a random In atom of a cell. The film only relaxes about the defect, and isn't melted or annealed with it, so an impurity that was there during growth may be bonded otherwise. Our plane-wave PAW DFT code relaxed each charge at fixed volume and spin, first in r²SCAN (500 eV) from distorted starts and from the neighbouring charges' structures, and then in HSE06 (450 eV) from the best of those, at the k-point (¼, ¼, ¼), with Γ too for the band edges. Spin–orbit coupling and zero-point motion are left out. Charged cells have Kumagai and Oba's correction, and vertical levels that of Gake et al., both in our own code, with the film's dielectric constants from perturbation theory in r²SCAN, at Γ in one to three of its cells.", "known_error": "In our tests, mostly on vacancies, H and main-group guests in oxides and nitrides, a site's thermodynamic level in HSE06 moved by 0.05 eV in VASP at the same structures (root mean square), by 0.2 in a cell four times as large, and by 0.2 with 60% more starts, which moved a mean of six sites by 0.1. Most hardly moved, and a few by 1 eV or more. Those starts moved HSE06's vertical levels by 0.4 eV, and formation energies in both HSE06 and r²SCAN by 0.2, apart from two sites in Si₃N₄. Where we compared them, HSE06's gaps of such cells lay from about 1.5 eV under measured ones (SiO₂ and AlN) to about 1 over (Nb₂O₅), so whether a level near an edge is in a real film's gap isn't settled.", "check_against_measurements": "In HSE06, eleven vertical levels in amorphous oxides were 0.9 eV from measured absorption, photoemission and detrapping energies (root mean square), which misses our bar of 0.6, though an absorption also has the attraction that these leave out. The error in a change was 1.2 eV, against 2.1 for predicting none. HSE06's thermodynamic levels in two silicate glasses failed against redox potentials in melts: under 80% of pairs were in order, and changes were worse than predicting none. A melt compensates each charge and these cells don't, and the errors follow the defect's charge, by about 1 eV for each unit.", "definitions": "A level is the Fermi level at which two relaxed charges are equal in energy, whatever barrier lies between them. A vertical level keeps the atoms of its first charge, and has no attraction between electron and hole. Each method's edges are its own highest filled and lowest empty levels of the same cell with nothing added. They can be tail states, and they and the film's own traps can lie on the miscoordinated atoms that a fast quench leaves. U is the level at which a charge gains an electron less that at which it loses one. It is given only at sites where every carrier is on or beside the defect, and the spin on the Pd changes in both steps with no bond between anions made or broken, so its mean needn't be the difference of the mean levels. A carrier counts as spread if under about half of it lies in a sphere of 15 atoms' volume. So small a cell can't hold a shallow, hydrogen-like state. A state with no unpaired electron is spin-restricted. Each method has its own state of each charge, which is the lowest that it found, except that one with a spread carrier has to be 0.7 eV lower to count, and one with a carrier trapped elsewhere 0.5 eV. Charges that weren't tried can be lower, as the film itself can trap further carriers. A bond is any contact within 0.45 Å of the covalent radii's sum that no third atom bridges at over 80°. Formation energies have the Fermi level at the method's own valence edge, and exchange atoms with fcc Pd and tetragonal In. They leave out what the glass itself gained, where undoing the defect shows a gain. If the Pd held all the change, its formal valence would be the charge plus 3.", "charges_tried": ["+1", "0", "−1", "−2", "−3"], "sites": 6, "levels": [{"charges": "+1/0", "above_valence_edge_in_hse06_ev": {"mean": 1.57, "standard_deviation": 0.29, "sites": 6}, "below_conduction_edge_in_hse06_ev": {"mean": 0.55, "standard_deviation": 0.31, "sites": 6}, "above_valence_edge_by_site_in_hse06_ev": [1.21, 1.87, 1.38, 1.52, 1.98, 1.49], "above_valence_edge_in_r2scan_ev": {"mean": 1.05, "standard_deviation": 0.25, "sites": 6}}, {"charges": "0/−1", "above_valence_edge_in_hse06_ev": {"mean": 1.84, "standard_deviation": 0.22, "sites": 6}, "below_conduction_edge_in_hse06_ev": {"mean": 0.28, "standard_deviation": 0.28, "sites": 6}, "above_valence_edge_by_site_in_hse06_ev": [1.74, 1.9, 1.5, 1.78, 2.09, 2.04], "above_valence_edge_in_r2scan_ev": {"mean": 1.32, "standard_deviation": 0.17, "sites": 6}, "notes_on_hse06": ["At 1 of the 6 sites it lies above the conduction edge, so charge −1 is at best metastable."]}, {"charges": "−1/−2", "above_valence_edge_in_hse06_ev": {"mean": 3.2, "standard_deviation": 0.32, "sites": 5}, "below_conduction_edge_in_hse06_ev": {"mean": -1.1, "standard_deviation": 0.24, "sites": 5}, "above_valence_edge_by_site_in_hse06_ev": [3.44, 3.13, null, 3.54, 3.19, 2.73], "above_valence_edge_in_r2scan_ev": {"mean": 2.34, "standard_deviation": 0.24, "sites": 3}, "notes_on_hse06": ["At 5 of the 6 sites it lies above the conduction edge, so charge −2 is at best metastable.", "At 1 of the 6 sites there is no value, as a carrier is spread over the cell at charge −2."]}, {"charges": "−2/−3", "above_valence_edge_in_hse06_ev": {"mean": 3.4, "standard_deviation": 0.15, "sites": 2}, "below_conduction_edge_in_hse06_ev": {"mean": -1.34, "standard_deviation": 0.06, "sites": 2}, "above_valence_edge_by_site_in_hse06_ev": [null, null, null, null, 3.5, 3.3], "above_valence_edge_in_r2scan_ev": {"mean": 2.4, "standard_deviation": 0.09, "sites": 2}, "notes_on_hse06": ["At 3 of the 6 sites there is no value, as a carrier is spread over the cell at charge −3.", "At 2 of the 6 sites it lies above the conduction edge, so charge −3 is at best metastable.", "At 1 of the 6 sites there is no value, as a carrier is spread over the cell at charge −2 and −3."]}], "vertical_levels": [{"from_charge": "+1", "to_charge": "0", "above_valence_edge_in_hse06_ev": {"mean": 3.1, "sites": 1}, "below_conduction_edge_in_hse06_ev": {"mean": -0.9, "sites": 1}, "above_valence_edge_by_site_in_hse06_ev": [null, null, 3.1, null, null, null], "notes_on_hse06": ["At 5 of the 6 sites there is no value, as a carrier lay away from the defect, the orbital nearest the gap wasn't the defect's, the changed state wasn't found on it, or a calculation failed. The mean leaves such sites out.", "At 1 of the 6 sites it lies within the conduction band."]}, {"from_charge": "0", "to_charge": "+1", "above_valence_edge_in_hse06_ev": {"mean": 0.1, "standard_deviation": 0.23, "sites": 6}, "below_conduction_edge_in_hse06_ev": {"mean": 2.02, "standard_deviation": 0.26, "sites": 6}, "above_valence_edge_by_site_in_hse06_ev": [-0.01, 0.1, -0.18, 0.03, 0.5, 0.16], "notes_on_hse06": ["At 2 of the 6 sites it lies within the valence band."]}, {"from_charge": "0", "to_charge": "−1", "above_valence_edge_in_hse06_ev": {"mean": 2.93, "standard_deviation": 0.22, "sites": 4}, "below_conduction_edge_in_hse06_ev": {"mean": -0.78, "standard_deviation": 0.25, "sites": 4}, "above_valence_edge_by_site_in_hse06_ev": [3.09, 3.1, 2.62, 2.92, null, null], "notes_on_hse06": ["At 4 of the 6 sites it lies within the conduction band.", "At 2 of the 6 sites there is no value, as a carrier lay away from the defect, the orbital nearest the gap wasn't the defect's, the changed state wasn't found on it, or a calculation failed. The mean leaves such sites out."]}, {"from_charge": "−1", "to_charge": "0", "above_valence_edge_in_hse06_ev": {"mean": 0.6, "standard_deviation": 0.28, "sites": 6}, "below_conduction_edge_in_hse06_ev": {"mean": 1.52, "standard_deviation": 0.29, "sites": 6}, "above_valence_edge_by_site_in_hse06_ev": [0.14, 0.83, 0.64, 0.69, 0.89, 0.44]}, {"from_charge": "−2", "to_charge": "−1", "above_valence_edge_in_hse06_ev": {"mean": 1.8, "standard_deviation": 0.31, "sites": 5}, "below_conduction_edge_in_hse06_ev": {"mean": 0.31, "standard_deviation": 0.27, "sites": 5}, "above_valence_edge_by_site_in_hse06_ev": [2.15, 1.53, null, 2.12, 1.66, 1.52], "notes_on_hse06": ["At 1 of the 6 sites there is no value, as a carrier lay away from the defect, the orbital nearest the gap wasn't the defect's, the changed state wasn't found on it, or a calculation failed. The mean leaves such sites out.", "At 1 of the 6 sites it lies within the conduction band."]}, {"from_charge": "−3", "to_charge": "−2", "above_valence_edge_in_hse06_ev": {"mean": 2.27, "standard_deviation": 0.02, "sites": 2}, "below_conduction_edge_in_hse06_ev": {"mean": -0.21, "standard_deviation": 0.24, "sites": 2}, "above_valence_edge_by_site_in_hse06_ev": [null, null, null, null, 2.25, 2.29], "notes_on_hse06": ["At 4 of the 6 sites there is no value, as a carrier lay away from the defect, the orbital nearest the gap wasn't the defect's, the changed state wasn't found on it, or a calculation failed. The mean leaves such sites out.", "At 2 of the 6 sites it lies within the conduction band."]}], "u_by_charge_in_hse06_ev": {"0": {"mean": 0.27, "standard_deviation": 0.22, "sites": 6}, "−1": {"mean": 1.29, "standard_deviation": 0.44, "sites": 5}, "−2": {"mean": 0.44, "standard_deviation": 0.18, "sites": 2}}, "states_in_hse06": [{"charge": "+1", "sites_by_where_its_carriers_lie": {"on or beside the defect": 6}, "sites_where_it_is_the_lowest_of_the_charges_tried_somewhere_in_the_gap": 6, "sites_by_unpaired_electrons": {"0": 6}, "bonds_of_the_added_Pd": {"O": {"mean_number": 5.8, "mean_length_angstrom": 2.01}}, "formation_energy_in_r2scan_ev": {"mean": 2.94, "standard_deviation": 0.35, "sites": 6}}, {"charge": "0", "sites_by_where_its_carriers_lie": {"on or beside the defect": 6}, "sites_where_it_is_the_lowest_of_the_charges_tried_somewhere_in_the_gap": 6, "sites_by_unpaired_electrons": {"1": 6}, "sites_by_element_with_most_spin": {"Pd": 6}, "spin_on_the_added_Pd_where_the_state_has_unpaired_electrons": {"mean": 0.64, "standard_deviation": 0.02, "sites": 6}, "bonds_of_the_added_Pd": {"O": {"mean_number": 5.3, "mean_length_angstrom": 2.1}}, "formation_energy_in_r2scan_ev": {"mean": 3.99, "standard_deviation": 0.23, "sites": 6}}, {"charge": "−1", "sites_by_where_its_carriers_lie": {"on or beside the defect": 6}, "sites_where_it_is_the_lowest_of_the_charges_tried_somewhere_in_the_gap": 5, "sites_by_unpaired_electrons": {"0": 6}, "bonds_of_the_added_Pd": {"O": {"mean_number": 4.0, "mean_length_angstrom": 2.05}}, "formation_energy_in_r2scan_ev": {"mean": 5.31, "standard_deviation": 0.25, "sites": 6}}, {"charge": "−2", "sites_by_where_its_carriers_lie": {"on or beside the defect": 5, "some spread over the cell": 1}, "sites_where_it_is_the_lowest_of_the_charges_tried_somewhere_in_the_gap": 0, "sites_by_unpaired_electrons": {"1": 5}, "sites_by_element_with_most_spin": {"Pd": 5}, "spin_on_the_added_Pd_where_the_state_has_unpaired_electrons": {"mean": 0.79, "standard_deviation": 0.01, "sites": 5}, "bonds_of_the_added_Pd": {"O": {"mean_number": 3.8, "mean_length_angstrom": 2.27}}, "formation_energy_in_r2scan_ev": {"mean": 7.79, "standard_deviation": 0.11, "sites": 3}}, {"charge": "−3", "sites_by_where_its_carriers_lie": {"some spread over the cell": 4, "on or beside the defect": 2}, "sites_where_it_is_the_lowest_of_the_charges_tried_somewhere_in_the_gap": 0, "sites_by_unpaired_electrons": {"0": 2}, "bonds_of_the_added_Pd": {"O": {"mean_number": 2.0, "mean_length_angstrom": 2.06}, "In": {"mean_number": 1.5, "mean_length_angstrom": 2.71}}, "formation_energy_in_r2scan_ev": {"mean": 10.13, "standard_deviation": 0.17, "sites": 2}}], "film": {"cells": 6, "atoms_in_a_cell": {"In": 42, "O": 63}, "atoms_of_all_its_cells_by_number_of_bonds_in_r2scan": {"In": {"4": 3, "5": 90, "6": 153, "7": 6}, "O": {"3": 90, "4": 288}}, "density_in_r2scan_rvv10_g_per_cm3": 7.04, "static_dielectric_constant_in_r2scan": 15.31, "electronic_dielectric_constant_in_r2scan": 4.63, "gap_in_hse06_ev": 2.12, "gap_in_r2scan_ev": 1.12, "cells_found_to_trap_one_hole_stably_with_nothing_added_in_hse06": "6 of 6", "level_of_that_hole_above_valence_edge_in_hse06_ev": {"mean": 0.68, "standard_deviation": 0.09, "sites": 6}, "cells_found_to_trap_one_electron_stably_with_nothing_added_in_hse06": "0 of 6"}, "run_times": ["a batch of r²SCAN relaxations in our DFT code, 150 runs (105 atoms): 16 to 925 s each on 16 vCPUs (AMD EPYC, Intel Xeon).", "a batch of r²SCAN single points in our DFT code, 6 runs (105 atoms): 11 to 14 s each on 16 vCPUs (AMD EPYC).", "a batch of HSE06 relaxations in our DFT code, 54 runs (105 atoms): 70 to 1,831 s each on 16 vCPUs (AMD EPYC).", "a batch of HSE06 single points in our DFT code, 12 runs (105 atoms): 35 to 1,092 s each on 16 vCPUs (AMD EPYC)."]}